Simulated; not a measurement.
{"material": "amorphous As₂₂Te₇₈", "family": "infrared chalcogenide glasses", "design": {"base": "Te", "second": "As", "second_percent": 22, "third": null, "third_percent": 0, "fourth": null, "fourth_percent": 0}, "nominal_atomic_percent": {"As": 22.0, "Te": 78.0}, "method": "One cell of this glass, which learned potentials quenched from the melt and DFT then relaxed. One cell's values scatter about the glass's. The melts were cooled under a load, which was chosen to bring six trial glasses near their measured densities. So fast a quench leaves more disorder than a real glass has, and the composition may really crystallise or unmix. VASP then calculated the cells in r²SCAN+rVV10 at one k-point, without spin. A cell counts as relaxed if no force is over 0.15 eV/Å. A learned potential proposes how the ions follow a strain or a field, and directions in which it slides are pinned. That can leave one cell's modulus a fifth too high. The moduli are Voigt's averages, an upper bound. Neighbours are counted within 0.4 Å of the sum of their covalent radii but not across four-membered rings, and their means are over the atoms. The mean bond length averages each kind of bond's median. The formation energy is from the elements' crystals and molecules, whose runs had their own cutoff and k-meshes, with no correction. The electrons' responses are plain r²SCAN's. The spectrum is of independent electrons on a finer mesh, with the empty bands raised by HSE06's shift. Tauc's line is fitted where α is 100,000 to 400,000 per cm. The index is at 1550 nm, from that spectrum alone. The index leaves out the defects' absorption, below the Tauc gap or under 0.25 eV in r²SCAN. A nearly gapless cell's index can be a fifth from the others'.", "check_against_measurements": {"summary": "Against measurements on chalcogenide films and glasses, this method's mean error, and its root-mean-square error in a change, were: density 3% low and 4% (32 cases, and 1 with no value); Young's modulus 14% low and 20% (32 cases); index 7% high and 11% (18 cases); dielectric constant κ 4% high and 24% (8 cases, and 2 with no value); Tauc gap 22% low and 29% (27 cases). Over amorphous materials of all sorts, they were 1% high and 2% for 50 bond lengths, and 1% high and 13% for 53 coordination numbers. Between like materials the Tauc gap did no better than predicting no change. There were too few cases to judge dielectric constant κ. No formation energy or thermal conductivity was compared.", "properties": {"density": {"bar": "met", "least_change_taken_as_resolved": "10%"}, "Young's modulus": {"bar": "missed, with an error in a change of 20%, against a bar of 13% and 44% for predicting no change", "least_change_taken_as_resolved": "22%"}, "refractive index": {"bar": "missed, with an error in a change of 11%, against a bar of 3.5% and 22% for predicting no change", "least_change_taken_as_resolved": "13%"}, "mean bond length": {"bar": "missed, with an error in a change of 2.7% among films, against a bar of 2% and 22% for predicting no change", "least_change_taken_as_resolved": "4%"}, "mean coordination number": {"bar": "missed, with an error in a change of 13% (15% among films), against a bar of 10% and 69% for predicting no change", "least_change_taken_as_resolved": "17%"}}, "failed": {"Tauc gap, between like materials": "an error in a change of 29%, against a bar of 9% and 24% for predicting no change"}}, "atoms_in_the_cell": {"As": 22, "Te": 78}, "density_g_per_cm3": 5.591, "youngs_modulus_gpa": 19.427, "mean_coordination": 2.32, "mean_bond_length_angstrom": 2.741, "formation_energy_ev_per_atom": 0.131, "bulk_modulus_gpa": 16.521, "shear_modulus_gpa": 7.449, "failures": [], "structure_from_the_learned_potential": {"cubic_cell_side_angstrom": 14.98, "positions_angstrom": {"As": [[10.645, 11.545, 3.886], [11.03, 10.046, 0.45], [9.402, 11.456, 9.221], [1.757, 8.703, 3.52], [2.853, 9.611, 12.09], [4.117, 7.698, 8.347], [10.779, 9.297, 2.81], [5.015, 0.636, 10.712], [4.615, 3.83, 14.011], [4.628, 13.726, 1.912], [4.347, 3.677, 7.763], [2.812, 9.223, 14.54], [1.002, 1.012, 10.249], [14.968, 9.83, 2.133], [5.425, 10.933, 9.605], [11.969, 14.646, 12.592], [7.57, 1.17, 2.328], [14.02, 9.195, 7.916], [13.13, 9.434, 5.611], [12.652, 12.328, 13.154], [12.86, 14.614, 10.279], [4.866, 12.858, 5.731]], "Te": [[0.289, 9.425, 11.608], [12.132, 5.778, 8.832], [7.094, 12.899, 9.038], [4.183, 0.532, 13.266], [5.472, 0.497, 3.719], [1.823, 3.016, 7.382], [14.538, 6.612, 7.829], [1.345, 11.279, 0.445], [5.688, 1.42, 7.382], [7.243, 2.059, 11.137], [0.564, 14.608, 3.024], [13.618, 0.661, 1.146], [8.227, 3.419, 8.107], [10.797, 7.959, 11.774], [5.014, 4.815, 5.475], [11.296, 13.324, 8.541], [9.569, 1.185, 4.194], [6.467, 14.903, 14.678], [1.499, 2.956, 4.604], [3.127, 13.318, 9.616], [9.399, 14.143, 12.244], [13.082, 0.407, 4.807], [10.758, 10.424, 6.292], [1.813, 9.84, 7.831], [5.253, 5.636, 11.29], [14.598, 3.284, 10.41], [5.175, 10.25, 0.089], [3.133, 12.366, 3.837], [5.041, 6.448, 14.051], [13.043, 12.735, 0.703], [3.16, 6.779, 6.09], [1.206, 5.862, 13.123], [8.719, 11.304, 0.142], [13.756, 3.273, 4.557], [1.83, 6.237, 2.649], [14.248, 0.219, 7.246], [12.235, 9.742, 9.767], [13.446, 6.488, 12.298], [6.661, 6.953, 8.191], [3.133, 12.255, 12.413], [14.132, 8.362, 0.098], [7.569, 7.825, 5.126], [8.316, 5.463, 12.735], [8.618, 14.244, 6.048], [10.363, 3.818, 11.505], [12.206, 2.122, 9.495], [14.786, 3.398, 1.28], [10.428, 3.557, 2.233], [3.381, 14.738, 6.963], [9.295, 13.6, 1.548], [4.487, 10.482, 6.918], [2.486, 14.908, 0.959], [2.766, 6.309, 10.241], [14.964, 12.397, 11.756], [7.299, 3.017, 13.826], [0.566, 12.474, 7.3], [14.09, 6.448, 3.864], [1.371, 3.249, 13.969], [4.775, 6.535, 2.194], [9.481, 0.772, 8.36], [4.321, 9.286, 2.898], [9.504, 11.412, 11.865], [4.442, 3.384, 1.618], [3.142, 2.543, 10.628], [8.067, 12.113, 3.806], [14.419, 11.593, 4.885], [7.606, 10.369, 6.25], [9.639, 4.275, 5.843], [12.573, 6.553, 1.538], [9.881, 7.843, 14.455], [0.421, 0.198, 12.665], [5.902, 11.629, 12.513], [10.361, 6.746, 6.907], [10.772, 1.857, 0.101], [8.324, 8.372, 2.499], [7.254, 8.953, 10.046], [12.192, 4.109, 13.533], [7.311, 3.839, 2.086]]}}, "structure_relaxed_by_dft": {"cubic_cell_side_angstrom": 15.104, "positions_angstrom": {"As": [[10.666, 11.838, 4.065], [11.001, 10.434, 0.407], [9.734, 11.325, 9.465], [1.189, 8.631, 3.238], [2.82, 9.57, 12.313], [4.134, 7.832, 8.377], [10.873, 9.612, 2.8], [4.963, 0.506, 10.81], [4.688, 4.06, 14.069], [4.555, 14.055, 2.009], [4.387, 3.606, 7.824], [2.701, 9.338, 14.799], [0.979, 0.825, 10.406], [14.744, 9.995, 1.772], [5.726, 11.04, 9.837], [12.05, 14.855, 12.628], [7.541, 1.328, 2.421], [14.152, 8.839, 7.713], [13.169, 9.396, 5.386], [12.588, 12.531, 13.352], [12.987, 14.694, 10.332], [5.051, 13.059, 5.623]], "Te": [[0.25, 9.483, 11.851], [12.371, 5.742, 9.009], [7.317, 12.798, 8.669], [4.142, 0.387, 13.358], [5.431, 0.666, 3.843], [1.889, 2.838, 7.532], [14.733, 6.287, 7.63], [1.385, 11.476, 0.552], [5.71, 1.315, 7.431], [7.064, 2.114, 11.164], [0.499, 14.97, 3.186], [13.646, 0.81, 1.325], [8.394, 3.405, 7.98], [11.004, 7.769, 11.959], [4.882, 4.762, 5.505], [11.725, 12.998, 8.679], [9.574, 1.371, 4.227], [6.483, 0.22, 14.778], [1.522, 3.174, 4.771], [3.038, 13.184, 9.796], [9.473, 14.52, 12.159], [13.175, 0.494, 5.139], [10.966, 10.588, 6.429], [1.546, 9.479, 7.608], [5.353, 5.73, 11.345], [14.728, 3.112, 10.554], [5.102, 10.227, 0.28], [3.28, 12.498, 3.756], [5.189, 6.634, 14.031], [12.991, 12.978, 0.785], [3.159, 6.932, 6.103], [1.433, 5.5, 13.108], [8.714, 11.727, 0.199], [13.918, 3.218, 5.283], [2.067, 6.348, 2.29], [14.56, 14.933, 7.401], [12.015, 9.9, 10.539], [13.902, 6.218, 12.451], [6.692, 7.096, 8.244], [3.232, 12.199, 12.479], [14.155, 8.408, 14.778], [7.868, 7.861, 5.083], [8.504, 5.5, 12.671], [8.881, 14.52, 6.244], [10.487, 3.768, 11.566], [12.344, 2.05, 9.39], [14.613, 3.611, 1.396], [10.427, 3.572, 2.173], [3.459, 14.734, 6.977], [9.359, 13.823, 1.853], [4.836, 10.608, 6.581], [2.372, 0.095, 1.07], [2.899, 6.206, 10.118], [14.852, 12.538, 11.875], [7.32, 3.08, 13.882], [0.725, 12.257, 7.133], [14.322, 6.899, 3.749], [1.414, 3.154, 14.565], [4.893, 6.787, 2.292], [9.473, 0.935, 8.608], [4.605, 9.512, 2.934], [9.337, 11.78, 12.053], [4.433, 3.492, 1.53], [3.109, 2.418, 10.676], [8.089, 12.291, 4.082], [14.583, 11.493, 4.655], [7.678, 10.405, 6.527], [9.989, 4.331, 5.861], [12.564, 7.023, 1.548], [9.866, 8.175, 14.565], [0.54, 0.028, 12.868], [6.134, 11.914, 12.309], [10.547, 6.753, 7.121], [10.775, 1.831, 0.074], [8.386, 8.824, 2.534], [7.353, 8.916, 10.301], [12.361, 3.761, 13.632], [7.206, 3.967, 2.05]]}}, "run_times": ["melt and quench on a learned NEP in LAMMPS, and an anneal on PET-MAD-S 1.6, 6 runs (100 atoms): 1,071 to 1,144 s each on 4 vCPUs (AMD EPYC).", "r²SCAN+rVV10 relaxation in VASP, 6 runs (100 atoms): 861 to 3,167 s each on 16 vCPUs (AMD EPYC, Intel Xeon).", "r²SCAN response to a field in VASP, with no result, 3 runs: 112 to 12,562 s each on 16 vCPUs (AMD EPYC, Intel Xeon).", "r²SCAN+rVV10 elastic constants in VASP, 6 runs (100 atoms): 1,184 to 2,280 s each on 16 vCPUs (AMD EPYC, Intel Xeon).", "HSE06 levels in VASP, 4 runs (100 atoms): 169 to 380 s each on 16 vCPUs (AMD EPYC, Intel Xeon).", "r²SCAN optical spectrum in VASP, 4 runs (100 atoms): 594 to 1,018 s each on 16 vCPUs (AMD EPYC, Intel Xeon).", "r²SCAN response to a field in VASP (100 atoms): 6,370 s on 16 vCPUs (AMD EPYC).", "r²SCAN+rVV10 force constants in VASP (100 atoms): 996 s on 16 vCPUs (AMD EPYC)."]}